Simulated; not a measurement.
{"formula": "V5Mo2", "space_group": "C2/m", "property": "electric field gradients and quadrupole couplings", "method": {"name": "r²SCAN", "program": "dft", "known_error": "In our tests on 74 crystals, 83 quadrupole couplings of various elements lay typically 10% from the measured ones, and within 25% four times in five, though small ones can be far off."}, "notes": ["The gradients are for atoms at rest. Vzz is the tensor's principal value of largest size. A coupling is the size of eQVzz/h, for the isotope's tabulated quadrupole moment Q (Stone, IAEA, INDC(NDS)-0833, 2021). A site's number counts its element's sites in the structure's order."], "caution": "Some of these results are doubtful; see the notes after them.", "structure": {"cell": {"a": 9.118, "b": 4.199, "c": 5.126, "beta": 97.94}, "sites": [["V", "2a", 0, 0, 0], ["V", "4i", 0.1474, 0, 0.5698], ["V", "4i", 0.289, 0, 0.1352], ["Mo", "4i", 0.4273, 0, 0.7111]], "relaxed_in": "r²SCAN", "starting_structure": "a guess, made by putting other elements into another crystal's structure, and relaxing or resizing it with learned potentials"}, "values": {"sites": {"V1": {"Vzz_1e21_V_per_m2": 0.74, "asymmetry": 0.11, "Vzz_axis": "at 55° to its shortest bond (to Mo)", "isotope": "51V", "quadrupole_coupling_size_MHz": 0.935, "highest_NQR_line_MHz": 0.2}, "V2": {"Vzz_1e21_V_per_m2": 0.27, "asymmetry": 0.79, "Vzz_axis": "at 90° to its shortest bond (to Mo)", "isotope": "51V", "quadrupole_coupling_size_MHz": 0.345, "highest_NQR_line_MHz": 0.069}, "V3": {"Vzz_1e21_V_per_m2": -0.46, "asymmetry": 0.47, "Vzz_axis": "along its bonds to Mo and V", "isotope": "51V", "quadrupole_coupling_size_MHz": 0.577, "highest_NQR_line_MHz": 0.121}, "Mo": {"Vzz_1e21_V_per_m2": -3.48, "asymmetry": 0.3, "isotope": "95Mo", "quadrupole_coupling_size_MHz": 1.85, "highest_NQR_line_MHz": 0.546}}}, "ground_state": {"method": "r²SCAN", "program": "dft", "energy_above_hull_meV_per_atom": 4, "magnetic_order": "none"}, "notes_on_the_results": {"notes": ["At V2, a coarser mesh of k-points changes the gradient by 9%.", "By Löwdin's projections, V1's d orbitals hold 3.94 electrons, and dxy + dx²−y² − (dxz + dyz)/2 − dz² is +0.05, with z along the axis of Vzz; V2's d orbitals hold 3.95 electrons, and dxy + dx²−y² − (dxz + dyz)/2 − dz² is +0.08, with z along the axis of Vzz; V3's d orbitals hold 3.97 electrons, and dxy + dx²−y² − (dxz + dyz)/2 − dz² is +0.06, with z along the axis of Vzz. These counts move charge from anions to cations, so they compare only between sites with like neighbours, and to about 0.03 electron. A positive imbalance makes Vzz more positive, but uneven p orbitals, which aren't counted, often outweigh it.", "At Mo, a coarser mesh of k-points may change the gradient by up to a quarter, or by 0.04 × 10²¹ V/m² where it is small."]}, "run_times": {"this_property": ["r²SCAN single point with electric field gradients, 2 runs (7 atoms): 15 s (2,058 k-points) and 33 s (4,374 k-points) on 16 vCPUs (AMD EPYC).", "r²SCAN single point (7 atoms, 960 k-points): 13 s on 16 vCPUs (AMD EPYC).", "Together these used 16 vCPU-minutes."]}}